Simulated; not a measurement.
{"material": "amorphous Hf₀.₉La₀.₁O₁.₉₅ on Si", "family": "amorphous insulators on silicon, germanium and other cubic channels", "design": {"channel": "Si", "host": "Hf", "guest": "La", "share": 0.1, "nitrogen": 0}, "what": "one periodic stack of amorphous Hf₀.₉La₀.₁O₁.₉₅ and Si(001), with two interfaces", "formula": "Hf33La4O88Si88", "method": "A stack is periodic, with two abrupt interfaces on Si(001), and has no native oxide, interlayer, hydrogen or fixed charge. The insulator has just enough extra anions to take the electrons of the faces' cut bonds. The insulator was melted and quenched between the faces by the learned potential PET-MAD, with every mass set to 25 u, under restraints that keep the channel whole, its back bonds free of anions, the anions apart and the film unpolarised. Then r²SCAN relaxed it for up to about eight steps at one k-point, with the channel's inner planes held, and lined up the two sides by the potentials at their atoms. The insulator's edges are medians over 6 cells of the glass alone, which PET-MAD quenched and r²SCAN relaxed. They are from PBE0 with 1/ε∞ of exact exchange, in one snapshot of PET-MAD's zero-point and 300 K vibrations. The channel's edges are HSE06's at r²SCAN's lattice, with the valence edge raised as spin–orbit coupling raises r²SCAN's. The code is our DFT code, but for the channel's lattice and spin–orbit shift and the glass's ε∞, which are VASP's.", "check_against_measurements": {"summary": "This method failed its check, against internal photoemission from one group on 12 channels and photoemission from seven groups on silicon. Between channels, a change in the insulator's conduction edge over the channel's valence edge was 0.68 eV off (root mean square), where 0.5 was allowed and predicting no change gives 0.70. A change of insulator was 0.69 eV off for electrons, against 0.64, and 0.87 for holes, against 0.92. Without silica, both were about twice as far off as predicting no change. Against internal photoemission, the conduction edges of insulators other than silica lay 0.5 eV too low on silicon, on average, and 0.5 eV too high on germanium. Barriers for holes were 0.7 eV too high on average, and Al₂O₃'s and HfO₂'s on silicon 0.9 to 2.3 eV too high. Nine of the alloy channels weren't compared, SiGe among them. The channel's gap, which the barrier for electrons subtracts, is unchecked, as are the density, the permittivity and the bonds.", "properties": {}}, "caveats": ["The potential feels no long-range field, and it sets where the ions near the interface end up, and so the interface's dipole. Melting eight pairs again in r²SCAN moved their mean barriers by up to 0.7 eV, and the standard errors leave that out.", "A stack has a gap if r²SCAN gives it over 0.3 eV at its one k-point. The others are averaged in, and the mean is unsound if they are the majority.", "By our own rule, a cell is partly crystallised if its cations' strongest Bragg peak is over half a perfect crystal's. Glassy ones have 0.15 to 0.4 of it, and some lie between.", "The hybrid's gaps of these glasses can miss those of real films by about 2 eV either way. Silica's is 9.9 eV against a measured 8.9 (Afanas'ev and Stesmans, 2000)."], "against_photoemission": "This very pair wasn't compared. In the check's HfO₂ on Si, the insulator's conduction edge over the channel's valence edge is 0.65 eV below the median of 3 series of measurements (whose values span 0.1 eV), and the barrier for holes is 1.12 eV above the median of 6 series of measurements (whose values span 0.6 eV). In the check's Hf₀.₉Si₀.₁O₂ on Si, the insulator's conduction edge over the channel's valence edge is 0.25 eV below one group's measured value, and the barrier for holes is 0.63 eV above one group's measured value. This design may miss by another amount.", "this_stack": {"electron_barrier_ev": 2.048, "hole_barrier_ev": 2.912, "r2scan_gap_at_one_k_point_ev": 1.177}, "mean_of_all_stacks": {"electron_barrier_ev": 1.667, "hole_barrier_ev": 3.292, "percent_with_a_gap": 100.0}, "partly_crystallised": false, "strongest_bragg_peak_of_the_cations": 0.323, "mean_atom_of_the_channel_faces": {"bonds_to_insulator_anions": 2.0, "bonds_to_insulator_cations": 0.0, "bonds_along_the_face": 0.0, "share_with_under_four_bonds": 0.0}, "largest_force_left_ev_angstrom": 0.125, "quench_ps": 13.8, "structure_from_learned_potential": {"lattice_angstrom": [[10.88, 0.0, 0.0], [0.0, 10.88, 0.0], [0.0, 0.0, 29.765]], "sites_fractional": [["Si", 0.9991, 0.9761, 0.4557], ["Si", 0.2874, 0.2749, 0.4609], ["Si", 0.99, 0.4664, 0.462], ["Si", 0.2703, 0.7685, 0.4571], ["Si", 0.4959, 0.9721, 0.4615], ["Si", 0.7772, 0.2642, 0.4507], ["Si", 0.5015, 0.4738, 0.4547], ["Si", 0.7852, 0.7751, 0.4554], ["Si", 0.1379, 0.3744, 0.4142], ["Si", 0.3858, 0.1226, 0.4168], ["Si", 0.1354, 0.8732, 0.4088], ["Si", 0.3809, 0.6211, 0.4147], ["Si", 0.6326, 0.3692, 0.4067], ["Si", 0.8888, 0.12, 0.4105], ["Si", 0.6358, 0.8765, 0.4117], ["Si", 0.8857, 0.6183, 0.4153], ["Si", 0.0096, 0.2517, 0.3663], ["Si", 0.2571, 0.006, 0.3665], ["Si", 0.0021, 0.7474, 0.3664], ["Si", 0.2526, 0.5032, 0.3668], ["Si", 0.4997, 0.2457, 0.3656], ["Si", 0.7538, 0.0039, 0.3653], ["Si", 0.5037, 0.7495, 0.3673], ["Si", 0.755, 0.5051, 0.3658], ["Si", 0.125, 0.125, 0.3198], ["Si", 0.375, 0.375, 0.3198], ["Si", 0.125, 0.625, 0.3198], ["Si", 0.375, 0.875, 0.3198], ["Si", 0.625, 0.125, 0.3198], ["Si", 0.875, 0.375, 0.3198], ["Si", 0.625, 0.625, 0.3198], ["Si", 0.875, 0.875, 0.3198], ["Si", 0.0, 0.0, 0.2741], ["Si", 0.25, 0.25, 0.2741], ["Si", 0.0, 0.5, 0.2741], ["Si", 0.25, 0.75, 0.2741], ["Si", 0.5, 0.0, 0.2741], ["Si", 0.75, 0.25, 0.2741], ["Si", 0.5, 0.5, 0.2741], ["Si", 0.75, 0.75, 0.2741], ["Si", 0.125, 0.375, 0.2284], ["Si", 0.375, 0.125, 0.2284], ["Si", 0.125, 0.875, 0.2284], ["Si", 0.375, 0.625, 0.2284], ["Si", 0.625, 0.375, 0.2284], ["Si", 0.875, 0.125, 0.2284], ["Si", 0.625, 0.875, 0.2284], ["Si", 0.875, 0.625, 0.2284], ["Si", 0.0, 0.25, 0.1828], ["Si", 0.25, 0.0, 0.1828], ["Si", 0.0, 0.75, 0.1828], ["Si", 0.25, 0.5, 0.1828], ["Si", 0.5, 0.25, 0.1828], ["Si", 0.75, 0.0, 0.1828], ["Si", 0.5, 0.75, 0.1828], ["Si", 0.75, 0.5, 0.1828], ["Si", 0.125, 0.125, 0.1371], ["Si", 0.375, 0.375, 0.1371], ["Si", 0.125, 0.625, 0.1371], ["Si", 0.375, 0.875, 0.1371], ["Si", 0.625, 0.125, 0.1371], ["Si", 0.875, 0.375, 0.1371], ["Si", 0.625, 0.625, 0.1371], ["Si", 0.875, 0.875, 0.1371], ["Si", 0.9921, 0.0054, 0.0909], ["Si", 0.243, 0.2545, 0.0909], ["Si", 0.9983, 0.5032, 0.091], ["Si", 0.2523, 0.7481, 0.0895], ["Si", 0.4983, 0.9973, 0.0899], ["Si", 0.7447, 0.251, 0.0906], ["Si", 0.5009, 0.4981, 0.0912], ["Si", 0.7464, 0.7518, 0.093], ["Si", 0.1172, 0.3812, 0.0428], ["Si", 0.367, 0.1246, 0.0467], ["Si", 0.111, 0.8678, 0.0477], ["Si", 0.3817, 0.6211, 0.0433], ["Si", 0.6168, 0.3679, 0.0438], ["Si", 0.8591, 0.1268, 0.0424], ["Si", 0.621, 0.8646, 0.0442], ["Si", 0.8674, 0.6266, 0.0479], ["Si", 0.9948, 0.2466, 0.9977], ["Si", 0.2033, 0.0239, 0.0083], ["Si", 0.9646, 0.7694, 0.0007], ["Si", 0.2733, 0.4778, 0.9999], ["Si", 0.4708, 0.2616, 0.9966], ["Si", 0.7562, 0.9744, 0.9974], ["Si", 0.5345, 0.7079, 0.9943], ["Si", 0.7388, 0.5061, 0.003], ["O", 0.9092, 0.8578, 0.4678], ["Hf", 0.6643, 0.6147, 0.5508], ["O", 0.0603, 0.3297, 0.7682], ["O", 0.396, 0.7118, 0.8243], ["O", 0.1017, 0.1326, 0.9939], ["O", 0.9153, 0.8852, 0.6951], ["Hf", 0.9924, 0.0446, 0.6664], ["O", 0.6823, 0.0099, 0.9525], ["O", 0.6078, 0.227, 0.6619], ["O", 0.9838, 0.0063, 0.8868], ["Hf", 0.3697, 0.5278, 0.814], ["Hf", 0.5568, 0.28, 0.7291], ["O", 0.3674, 0.367, 0.9861], ["O", 0.0393, 0.4842, 0.5118], ["O", 0.2486, 0.3707, 0.8212], ["Hf", 0.8538, 0.4035, 0.8996], ["Hf", 0.2623, 0.3259, 0.7516], ["O", 0.5767, 0.5128, 0.5008], ["Hf", 0.9809, 0.7334, 0.7544], ["O", 0.1301, 0.1426, 0.6181], ["Hf", 0.7845, 0.7734, 0.6649], ["O", 0.266, 0.7708, 0.5954], ["O", 0.0475, 0.6201, 0.5878], ["O", 0.3833, 0.8687, 0.4713], ["O", 0.6677, 0.0481, 0.5988], ["O", 0.7272, 0.2002, 0.4952], ["O", 0.2277, 0.2299, 0.5078], ["O", 0.3901, 0.2976, 0.6009], ["O", 0.6004, 0.5774, 0.7945], ["O", 0.5351, 0.7578, 0.5561], ["Hf", 0.3683, 0.8418, 0.5474], ["O", 0.9382, 0.3225, 0.8408], ["O", 0.4064, 0.3657, 0.4773], ["O", 0.9861, 0.5576, 0.777], ["O", 0.8646, 0.1613, 0.6445], ["O", 0.256, 0.5224, 0.7539], ["O", 0.7173, 0.2871, 0.8834], ["Hf", 0.2491, 0.2788, 0.6425], ["O", 0.2309, 0.5408, 0.9535], ["Hf", 0.7754, 0.1737, 0.5585], ["Hf", 0.9617, 0.4418, 0.5757], ["O", 0.7743, 0.7818, 0.597], ["O", 0.8722, 0.3736, 0.4641], ["O", 0.1466, 0.3951, 0.5987], ["Hf", 0.0982, 0.1055, 0.9196], ["O", 0.2242, 0.1656, 0.8806], ["La", 0.6621, 0.09, 0.8768], ["O", 0.7947, 0.3426, 0.59], ["O", 0.965, 0.2337, 0.5495], ["O", 0.4586, 0.3841, 0.7767], ["Hf", 0.4782, 0.3951, 0.5537], ["Hf", 0.7757, 0.9959, 0.7411], ["O", 0.8658, 0.3395, 0.7193], ["Hf", 0.67, 0.906, 0.5575], ["O", 0.4965, 0.7654, 0.9461], ["Hf", 0.3556, 0.1234, 0.838], ["O", 0.9213, 0.1028, 0.7323], ["O", 0.451, 0.6803, 0.7214], ["Hf", 0.2424, 0.9574, 0.629], ["O", 0.2711, 0.9994, 0.5615], ["Hf", 0.0753, 0.4484, 0.8235], ["O", 0.1577, 0.0272, 0.6959], ["O", 0.3042, 0.1497, 0.7705], ["Hf", 0.0075, 0.4584, 0.7104], ["La", 0.4479, 0.9778, 0.95], ["O", 0.8352, 0.5673, 0.554], ["Hf", 0.2794, 0.9669, 0.7427], ["Hf", 0.1302, 0.6345, 0.9124], ["La", 0.9776, 0.7927, 0.5546], ["O", 0.3441, 0.1083, 0.6477], ["Hf", 0.5099, 0.1406, 0.6157], ["O", 0.6407, 0.6062, 0.9808], ["O", 0.0672, 0.6402, 0.701], ["O", 0.8205, 0.4385, 0.9651], ["O", 0.382, 0.2966, 0.7], ["O", 0.06, 0.0078, 0.5044], ["O", 0.9239, 0.4532, 0.6485], ["O", 0.4605, 0.9265, 0.6181], ["O", 0.6423, 0.4289, 0.7018], ["O", 0.7337, 0.5171, 0.871], ["O", 0.4543, 0.949, 0.7312], ["Hf", 0.8901, 0.9096, 0.8398], ["O", 0.3455, 0.5208, 0.5494], ["O", 0.5844, 0.4964, 0.5902], ["O", 0.7298, 0.7592, 0.5059], ["O", 0.5812, 0.2334, 0.5616], ["O", 0.2275, 0.994, 0.9544], ["O", 0.1805, 0.7938, 0.7565], ["O", 0.4586, 0.0025, 0.8758], ["O", 0.476, 0.4922, 0.8662], ["O", 0.1496, 0.3501, 0.6937], ["O", 0.9832, 0.2534, 0.9415], ["O", 0.6777, 0.909, 0.6898], ["La", 0.595, 0.6894, 0.8675], ["O", 0.5362, 0.9814, 0.5145], ["Hf", 0.2266, 0.7869, 0.8296], ["O", 0.833, 0.8457, 0.7768], ["Hf", 0.2257, 0.5751, 0.593], ["O", 0.8095, 0.6552, 0.7184], ["O", 0.2271, 0.75, 0.509], ["O", 0.0261, 0.7887, 0.8215], ["O", 0.5055, 0.187, 0.9523], ["O", 0.2983, 0.8376, 0.681], ["Hf", 0.7813, 0.3223, 0.6569], ["Hf", 0.2626, 0.6581, 0.7073], ["Hf", 0.1186, 0.1367, 0.5477], ["O", 0.013, 0.707, 0.9553], ["O", 0.7121, 0.3259, 0.7857], ["O", 0.1963, 0.5923, 0.8434], ["O", 0.8238, 0.9901, 0.541], ["O", 0.6493, 0.1254, 0.7446], ["O", 0.0099, 0.5076, 0.8868], ["O", 0.8229, 0.0718, 0.8115], ["Hf", 0.8791, 0.2466, 0.7796], ["O", 0.6189, 0.695, 0.6666], ["O", 0.2877, 0.5562, 0.6542], ["O", 0.8707, 0.8804, 0.9862], ["O", 0.7378, 0.8597, 0.8674], ["Hf", 0.6116, 0.387, 0.8374], ["Hf", 0.4945, 0.8394, 0.6798], ["Hf", 0.6246, 0.5933, 0.7283], ["O", 0.5123, 0.2204, 0.8411], ["O", 0.2767, 0.9584, 0.8129], ["O", 0.0505, 0.9237, 0.6163], ["O", 0.2066, 0.7918, 0.8948]]}, "structure_after_r2scan": {"lattice_angstrom": [[10.88, 0.0, 0.0], [0.0, 10.88, 0.0], [0.0, 0.0, 29.765]], "sites_fractional": [["Si", 0.9987, 0.9793, 0.4542], ["Si", 0.2876, 0.2807, 0.4609], ["Si", 0.9899, 0.4708, 0.46], ["Si", 0.2699, 0.7729, 0.4572], ["Si", 0.4933, 0.9772, 0.4593], ["Si", 0.779, 0.2655, 0.4517], ["Si", 0.5024, 0.4792, 0.456], ["Si", 0.7818, 0.7808, 0.4539], ["Si", 0.1388, 0.378, 0.4136], ["Si", 0.3843, 0.1274, 0.4164], ["Si", 0.1352, 0.8748, 0.4082], ["Si", 0.3812, 0.6238, 0.4155], ["Si", 0.6325, 0.3713, 0.4084], ["Si", 0.888, 0.1231, 0.4102], ["Si", 0.6335, 0.8803, 0.4102], ["Si", 0.8827, 0.6213, 0.4151], ["Si", 0.0104, 0.2533, 0.366], ["Si", 0.2578, 0.0072, 0.3661], ["Si", 0.0013, 0.7482, 0.3661], ["Si", 0.2545, 0.5052, 0.3663], ["Si", 0.5012, 0.2486, 0.3656], ["Si", 0.7549, 0.0059, 0.3645], ["Si", 0.503, 0.7504, 0.3668], ["Si", 0.7546, 0.5048, 0.3658], ["Si", 0.125, 0.125, 0.3198], ["Si", 0.375, 0.375, 0.3198], ["Si", 0.125, 0.625, 0.3198], ["Si", 0.375, 0.875, 0.3198], ["Si", 0.625, 0.125, 0.3198], ["Si", 0.875, 0.375, 0.3198], ["Si", 0.625, 0.625, 0.3198], ["Si", 0.875, 0.875, 0.3198], ["Si", 0.0, 0.0, 0.2741], ["Si", 0.25, 0.25, 0.2741], ["Si", 0.0, 0.5, 0.2741], ["Si", 0.25, 0.75, 0.2741], ["Si", 0.5, 0.0, 0.2741], ["Si", 0.75, 0.25, 0.2741], ["Si", 0.5, 0.5, 0.2741], ["Si", 0.75, 0.75, 0.2741], ["Si", 0.125, 0.375, 0.2284], ["Si", 0.375, 0.125, 0.2284], ["Si", 0.125, 0.875, 0.2284], ["Si", 0.375, 0.625, 0.2284], ["Si", 0.625, 0.375, 0.2284], ["Si", 0.875, 0.125, 0.2284], ["Si", 0.625, 0.875, 0.2284], ["Si", 0.875, 0.625, 0.2284], ["Si", 0.0, 0.25, 0.1828], ["Si", 0.25, 0.0, 0.1828], ["Si", 0.0, 0.75, 0.1828], ["Si", 0.25, 0.5, 0.1828], ["Si", 0.5, 0.25, 0.1828], ["Si", 0.75, 0.0, 0.1828], ["Si", 0.5, 0.75, 0.1828], ["Si", 0.75, 0.5, 0.1828], ["Si", 0.125, 0.125, 0.1371], ["Si", 0.375, 0.375, 0.1371], ["Si", 0.125, 0.625, 0.1371], ["Si", 0.375, 0.875, 0.1371], ["Si", 0.625, 0.125, 0.1371], ["Si", 0.875, 0.375, 0.1371], ["Si", 0.625, 0.625, 0.1371], ["Si", 0.875, 0.875, 0.1371], ["Si", 0.9909, 0.0064, 0.091], ["Si", 0.2414, 0.2556, 0.0908], ["Si", 0.9978, 0.5041, 0.0911], ["Si", 0.2509, 0.7489, 0.0899], ["Si", 0.497, 0.9989, 0.09], ["Si", 0.7432, 0.2521, 0.0908], ["Si", 0.4991, 0.4995, 0.0911], ["Si", 0.7451, 0.7527, 0.0929], ["Si", 0.1171, 0.3833, 0.0423], ["Si", 0.3656, 0.1256, 0.0462], ["Si", 0.1097, 0.8677, 0.0479], ["Si", 0.378, 0.6227, 0.0431], ["Si", 0.6144, 0.3682, 0.044], ["Si", 0.8561, 0.1266, 0.0426], ["Si", 0.6194, 0.8674, 0.044], ["Si", 0.8653, 0.6263, 0.0482], ["Si", 0.9936, 0.2458, 0.9993], ["Si", 0.2009, 0.0236, 0.0085], ["Si", 0.9613, 0.7706, 0.0017], ["Si", 0.2735, 0.4785, 0.999], ["Si", 0.47, 0.2627, 0.9963], ["Si", 0.7549, 0.9752, 0.9967], ["Si", 0.53, 0.7122, 0.9952], ["Si", 0.7334, 0.5085, 0.0035], ["O", 0.9056, 0.8636, 0.4667], ["Hf", 0.6664, 0.6325, 0.5526], ["O", 0.0459, 0.3402, 0.7666], ["O", 0.3803, 0.7229, 0.8246], ["O", 0.0977, 0.1307, 0.9951], ["O", 0.883, 0.9276, 0.681], ["Hf", 0.9833, 0.0748, 0.6607], ["O", 0.6822, 0.0103, 0.9513], ["O", 0.5987, 0.2461, 0.6604], ["O", 0.9765, 0.0167, 0.8843], ["Hf", 0.3525, 0.5386, 0.8139], ["Hf", 0.5497, 0.3008, 0.7276], ["O", 0.3688, 0.3695, 0.9844], ["O", 0.0411, 0.4915, 0.5097], ["O", 0.2353, 0.3788, 0.8206], ["Hf", 0.8383, 0.4165, 0.8979], ["Hf", 0.2483, 0.3363, 0.7506], ["O", 0.5759, 0.5227, 0.5019], ["Hf", 0.9755, 0.736, 0.7572], ["O", 0.1258, 0.1639, 0.6174], ["Hf", 0.7645, 0.7908, 0.6637], ["O", 0.2597, 0.7841, 0.5957], ["O", 0.045, 0.6343, 0.5862], ["O", 0.3825, 0.8738, 0.4713], ["O", 0.6561, 0.0542, 0.5979], ["O", 0.7313, 0.2041, 0.4969], ["O", 0.2233, 0.2357, 0.5068], ["O", 0.3866, 0.3101, 0.5992], ["O", 0.5945, 0.5994, 0.7937], ["O", 0.5303, 0.7743, 0.556], ["Hf", 0.3626, 0.8533, 0.5481], ["O", 0.9191, 0.3352, 0.8384], ["O", 0.4054, 0.3726, 0.4783], ["O", 0.9694, 0.5625, 0.7771], ["O", 0.8491, 0.1875, 0.6378], ["O", 0.2408, 0.5326, 0.7536], ["O", 0.7033, 0.2985, 0.8819], ["Hf", 0.2456, 0.2976, 0.6414], ["O", 0.2285, 0.5418, 0.9526], ["Hf", 0.7772, 0.1858, 0.5613], ["Hf", 0.9611, 0.4583, 0.5727], ["O", 0.7599, 0.7853, 0.5952], ["O", 0.8744, 0.3757, 0.4638], ["O", 0.1442, 0.4128, 0.5977], ["Hf", 0.0908, 0.1074, 0.9206], ["O", 0.2139, 0.1753, 0.8823], ["La", 0.6502, 0.1005, 0.8767], ["O", 0.7932, 0.3648, 0.5854], ["O", 0.9639, 0.2407, 0.549], ["O", 0.4484, 0.401, 0.7766], ["Hf", 0.4827, 0.4112, 0.5555], ["Hf", 0.7731, 0.0164, 0.7358], ["O", 0.8495, 0.3591, 0.7157], ["Hf", 0.6673, 0.9188, 0.5543], ["O", 0.492, 0.7678, 0.9464], ["Hf", 0.3414, 0.1334, 0.8383], ["O", 0.9149, 0.1286, 0.7266], ["O", 0.4364, 0.6941, 0.7232], ["Hf", 0.2373, 0.9747, 0.6301], ["O", 0.271, 0.0139, 0.5617], ["Hf", 0.061, 0.4544, 0.823], ["O", 0.1436, 0.0396, 0.6941], ["O", 0.2863, 0.1614, 0.771], ["Hf", 0.9965, 0.4698, 0.7083], ["La", 0.4428, 0.9798, 0.9499], ["O", 0.8374, 0.5855, 0.5493], ["Hf", 0.2588, 0.9805, 0.7437], ["Hf", 0.1231, 0.6352, 0.9129], ["La", 0.9757, 0.809, 0.5539], ["O", 0.3375, 0.127, 0.6483], ["Hf", 0.5034, 0.1535, 0.6151], ["O", 0.6349, 0.6092, 0.9825], ["O", 0.0556, 0.6529, 0.7016], ["O", 0.8105, 0.4439, 0.9637], ["O", 0.3717, 0.3142, 0.7003], ["O", 0.0588, 0.0125, 0.5029], ["O", 0.9172, 0.472, 0.6462], ["O", 0.4447, 0.94, 0.6211], ["O", 0.6286, 0.4507, 0.6997], ["O", 0.7201, 0.5303, 0.8705], ["O", 0.4327, 0.9651, 0.7338], ["Hf", 0.8825, 0.9256, 0.8363], ["O", 0.3506, 0.538, 0.5517], ["O", 0.5917, 0.5098, 0.5926], ["O", 0.7209, 0.771, 0.5037], ["O", 0.5841, 0.2494, 0.5634], ["O", 0.2234, 0.9951, 0.9543], ["O", 0.165, 0.8033, 0.7583], ["O", 0.4474, 0.0122, 0.8752], ["O", 0.4638, 0.5058, 0.8648], ["O", 0.1372, 0.3596, 0.6923], ["O", 0.979, 0.2536, 0.9434], ["O", 0.6552, 0.9186, 0.6945], ["La", 0.5817, 0.7033, 0.8652], ["O", 0.5373, 0.9964, 0.5113], ["Hf", 0.2117, 0.7978, 0.8318], ["O", 0.8473, 0.8702, 0.7703], ["Hf", 0.2232, 0.5907, 0.5928], ["O", 0.7969, 0.6759, 0.7166], ["O", 0.2228, 0.7584, 0.509], ["O", 0.0119, 0.7914, 0.8246], ["O", 0.5071, 0.1885, 0.9518], ["O", 0.2813, 0.8501, 0.6822], ["Hf", 0.7668, 0.3515, 0.6522], ["Hf", 0.2511, 0.6708, 0.7078], ["Hf", 0.1153, 0.1417, 0.5469], ["O", 0.0085, 0.7036, 0.9569], ["O", 0.6957, 0.3481, 0.7835], ["O", 0.1817, 0.6009, 0.8429], ["O", 0.8275, 0.9985, 0.5441], ["O", 0.6517, 0.1502, 0.7413], ["O", 0.9995, 0.5126, 0.8868], ["O", 0.8163, 0.0883, 0.8074], ["Hf", 0.8608, 0.2629, 0.7761], ["O", 0.5993, 0.7119, 0.6656], ["O", 0.2785, 0.5695, 0.6551], ["O", 0.8706, 0.8825, 0.9852], ["O", 0.7263, 0.8764, 0.8607], ["Hf", 0.5966, 0.3978, 0.8366], ["Hf", 0.4777, 0.8547, 0.682], ["Hf", 0.6128, 0.6125, 0.7278], ["O", 0.4985, 0.2309, 0.8394], ["O", 0.2561, 0.9706, 0.8145], ["O", 0.0488, 0.9493, 0.6107], ["O", 0.1958, 0.7956, 0.8967]]}, "definitions": "The barrier for holes is the channel's valence edge less the insulator's, and that for electrons is the insulator's conduction edge less the channel's. By our own rule, the glass's valence edge passes over one filled level for every 20 anions, which in oxides usually puts it 0.2 to 0.7 eV under the highest, and with nitrogen can put it further. Its conduction edge passes over up to as many empty levels that are spread over fewer than ten atoms.", "run_times": ["r²SCAN and HSE06 on the channel's crystal in our DFT code (8 atoms): 26 s on 16 vCPUs (Intel Xeon).", "melt, quench and vibrations of the glass with PET-MAD, 6 runs (106 atoms): 1,339 to 1,938 s each on 4 vCPUs (AMD EPYC).", "r²SCAN relaxation of the glass in our DFT code, 6 runs (106 atoms): 173 to 441 s each on 16 vCPUs (AMD EPYC, Intel Xeon).", "levels of the glass in our DFT code, once with HSE06 and twice with dielectric-dependent PBE0, 6 runs (106 atoms): 516 to 2,639 s each on 16 vCPUs (AMD EPYC, Intel Xeon).", "melt and quench of the insulator on the channel with PET-MAD, 10 runs (213 atoms): 608 to 1,658 s each on 16 vCPUs (AMD EPYC, Intel Xeon).", "r²SCAN relaxation of the stack in our DFT code, 10 runs (213 atoms): 136 to 218 s each on 16 vCPUs (AMD EPYC)."]}